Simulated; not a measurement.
{"formula": "LiBaSb", "space_group": "P6_3/mmc", "property": "lattice thermal conductivity", "of": {"temperature_K": 600}, "method": {"name": "the phonons' Boltzmann equation with three-phonon, four-phonon and isotope scattering, and wave-like tunnelling between branches, on forces from r²SCAN+rVV10", "program": "The DFT code, phono3py 4.13 and FourPhonon 1.3, with our own scripts for the force constants", "known_error": "In our test of r²SCAN near 300 K on 44 crystals that are bonded in three dimensions, it lay typically 13% above single crystals' measured values and 50% above polycrystals', and one in ten was off by a factor of 2."}, "notes": ["The conductivity is a mean over directions, for the perfect lattice as it is at 0 K, whether or not that survives to this temperature.", "The force constants were fitted to the forces in 92 randomly displaced supercells, with Born charges found by perturbation theory with r²SCAN.", "The strongest bonds set the cubic forces' share, which says little of a loosely held atom.", "The carriers' medians are weighted by the heat that each mode carries, and that of the free path needn't be the product of the other two. These medians follow whichever modes still carry the heat, so more scattering can raise them.", "Branches are counted from the lowest at each wavevector.", "The phonons' mesh has 2,025 wavevectors, and a listed mode's share of the heat is that of all its equivalent wavevectors together. The modes nearest Γ also stand for the longer waves that the mesh misses, so their shares, and those of the lowest frequencies, depend on the mesh. The four-phonon rates are sampled at random, so the lifetime and share of a mode that is scattered mostly that way can be far off.", "Tunnelling between branches is in the conductivity, and is left out of the shares of the heat and of the medians.", "Wavevectors q are in the reciprocal axes of the conventional cell.", "The values leave out spin–orbit coupling.", "The remaining notes are on the crystal's structure and ground state.", "Without spin–orbit coupling, a narrow gap in r²SCAN+rVV10 of a compound of Sb, Te, Hg or Tl can be too wide as well as too narrow.", "With spin–orbit coupling a gap in r²SCAN+rVV10 is usually too narrow, so it needn't be nearer the real one than the gap without."], "caution": "Some of these results are doubtful; see the notes after them.", "structure": {"cell": {"a": 4.905, "c": 9.107}, "sites": [["Li", "2c", "1/3", "2/3", 0.25], ["Ba", "2a", 0, 0, 0], ["Sb", "2d", "1/3", "2/3", 0.75]], "relaxed_in": "r²SCAN+rVV10", "starting_structure": "a measured one from the Crystallography Open Database"}, "values": {"conductivity_W_per_m_K": 1.6, "conductivity_by_axis_W_per_m_K": {"a": 1.6, "b": 1.6, "c": 1.5}, "isotopically_pure_conductivity_W_per_m_K": 1.6, "conductivity_in_100_nm_grains_W_per_m_K": 1.3, "conductivity_by_axis_within_one_100_nm_grain_W_per_m_K": {"a": 1.4, "b": 1.4, "c": 1.2}, "frequency_below_which_heat_is_carried_in_100_nm_grains_cm-1": {"50%": 54, "90%": 87}, "percent_of_heat_by_the_lowest_three_branches_in_100_nm_grains": 63, "lattice_thermal_diffusivity_mm2_per_s": 1.2, "isochoric_heat_capacity_MJ_per_m3_K": 1.29, "heat_carriers": {"median_free_path_nm": 11, "median_speed_km_per_s": 1.8, "median_lifetime_ps": 6.2, "percent_of_heat_capacity_that_carries_half_the_heat": 3.5}, "frequency_below_which_heat_is_carried_cm-1": {"50%": 52, "90%": 85}, "percent_of_heat_by_frequency_cm-1": {"0 to 20": 9, "20 to 30": 10, "30 to 40": 11, "40 to 50": 16, "50 to 60": 21, "60 to 70": 13, "70 to 80": 8, "80 to 90": 5, "90 to 100": 4, "over 100": 3}, "percent_of_heat_by_branch": {"1": 20, "2": 18, "3": 28, "4": 9, "5": 9, "6": 5, "7 to 18": 11}, "modes_that_carry_the_most_heat": [{"branch": 3, "at": "q = (0, 0, 1/9)", "equivalent_wavevectors": 2, "frequency_cm-1": 13, "speed_km_per_s": 3.2, "lifetime_ps": 120, "percent_of_heat": 2.7}, {"branch": 3, "at": "q = (1/15, 0, 0)", "equivalent_wavevectors": 6, "frequency_cm-1": 20, "speed_km_per_s": 3.9, "lifetime_ps": 21, "percent_of_heat": 2.6}, {"branch": 1, "at": "q = (1/15, 0, 1/9)", "equivalent_wavevectors": 12, "frequency_cm-1": 14, "speed_km_per_s": 2.1, "lifetime_ps": 33, "percent_of_heat": 1.9}, {"branch": 3, "at": "q = (2/15, 1/15, 1/9)", "equivalent_wavevectors": 24, "frequency_cm-1": 53, "speed_km_per_s": 3.1, "lifetime_ps": 9.1, "percent_of_heat": 1.6}, {"branch": 3, "at": "q = (1/15, 0, 1/9)", "equivalent_wavevectors": 12, "frequency_cm-1": 25, "speed_km_per_s": 3.7, "lifetime_ps": 8.9, "percent_of_heat": 1.6}, {"branch": 3, "at": "q = (1/15, 1/15, 0)", "equivalent_wavevectors": 6, "frequency_cm-1": 35, "speed_km_per_s": 3.7, "lifetime_ps": 19, "percent_of_heat": 1.4}, {"branch": 3, "at": "q = (2/15, 1/15, 0)", "equivalent_wavevectors": 12, "frequency_cm-1": 52, "speed_km_per_s": 3.3, "lifetime_ps": 12, "percent_of_heat": 1.2}, {"branch": 3, "at": "q = (1/15, 1/15, 1/9)", "equivalent_wavevectors": 12, "frequency_cm-1": 38, "speed_km_per_s": 3.5, "lifetime_ps": 8.4, "percent_of_heat": 1.1}], "heat_capacity_weighted_anharmonic_linewidth_percent_of_frequency": 2.5, "that_linewidth_without_four_phonon_scattering_percent": 0.8, "cubic_forces_at_classical_thermal_displacements_percent_of_harmonic": 25, "four_phonon_percent_of_heat_carrying_phonons_scattering": 31, "tunnelling_percent_of_conductivity": 4}, "ground_state": {"method": "r²SCAN+rVV10", "program": "dft", "energy_above_hull_meV_per_atom": 0, "magnetic_order": "none"}, "notes_on_the_results": {"notes": ["The conductivity would be 78% higher without four-phonon scattering, and unchanged in the relaxation-time approximation. The rise without four-phonon scattering is more than those collisions' share suggests, partly since it rests on modes with little other scattering, which are sampled coarsely.", "Our own correction for the longest sound waves, which phono3py's mesh samples poorly, gives 5% of the conductivity.", "The grains' walls are taken to scatter every phonon. The conductivity in grains includes 0.06 W/(m K) of tunnelling, which was calculated again with the walls' scattering added to the modes' widths. The values by axis within one grain include tunnelling.", "Tunnelling isn't calculated again for the mean values without four-phonon scattering and with one isotope of each element, but is held at 0.06 W/(m K).", "By the fitted force constants, the lowest optical mode at Γ is 66 cm⁻¹, moving the atoms mostly perpendicular to c, with 100% of its kinetic energy on Ba; and the lowest mode of the waves that double the cell, at M, is 35 cm⁻¹, with 50% of its kinetic energy on Ba and 43% on Sb. Under 40 cm⁻¹ the fit can be off by tens of cm⁻¹, and can hide a weak instability. A mode can be low because its atoms are heavy, so these shares needn't show which atom is held most loosely.", "A separate calculation of its harmonic spectrum, by frozen waves, found no imaginary mode at its own wavevectors."]}, "run_times": {"this_property": ["Drawing of randomly displaced supercells: 1 s on 4 vCPUs (Intel Xeon).", "r²SCAN+rVV10 single point, 84 runs: from 6 s (18 atoms, 2×2×2 k-mesh) to 2.0 min (30 atoms, 18 k-points) on 4 vCPUs, summing to 29 min.", "r²SCAN+rVV10 single point, 12 runs (30 atoms): from 4 s (2×2×2 k-mesh) to 32 s (8 k-points) on 16 vCPUs, summing to 2.2 min.", "r²SCAN DFPT permittivity and Born charges with their ground state (6 atoms, 196 k-points, further k-points of its own for the field's response): 65 s on 4 vCPUs (Intel Xeon Platinum 8259CL).", "phono3py and FourPhonon, phonon Boltzmann transport with three-phonon scattering and randomly sampled four-phonon processes, after a fit of force constants to given forces (6 atoms, 2,025 three-phonon q-points): 2.3 min on 16 vCPUs (AMD EPYC).", "Together these used 3.2 vCPU-hours."]}}